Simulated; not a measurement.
{"formula": "Sr2Pd4GeSi3", "space_group": "P-4m2", "property": "relaxed structure and formation energy", "method": {"name": "r²SCAN", "program": "dft", "known_error": "On alloys and other crystals with few anions or none in our tests, it missed measured formation enthalpies by 0.05 eV per atom and volumes by 1.5% on average. Its competing phases and elements may have used any of our builds. Put on one zero, their energies agreed within 0.13 meV per atom in nine of ten, but about one magnetic run in fifty ended in another state."}, "notes": ["A learned potential took the relaxation's first steps, and DFT finished it. No distortion of lower symmetry was looked for, except any that an order of spins or orbitals brings, so the crystal may be unstable against one.", "The hull is built from a list of measured and predicted phases of these elements, in the same method. Most of those were relaxed by a learned potential and then loosely by DFT, which in a few left the potential's cell as it was.", "In our tests the cohesive energies of 22 transition metals missed by 0.4 eV per atom on average, and a compound carries its elements' errors in proportion.", "The states at the Fermi level are averaged over about 0.1 eV.", "A label such as Pd1 counts that element's sites, in the structure's order.", "Our list of phases has no other structure of this formula, so none was compared."], "values": {"formation_energy_eV_per_atom": -0.724, "energy_above_hull_meV_per_atom": 35, "cohesive_energy_eV_per_atom": 4.51, "band_gap_eV": 0.0, "states_at_fermi_level_per_eV_per_atom": 0.45, "unenhanced_sommerfeld_coefficient_mJ_per_K2_per_mol_of_atoms": 1.07, "density_g_per_cm3": 6.69, "volume_Å3_per_atom": 18.82, "magnetic_order": "none", "dimensions_of_bonding": 3, "is_polar": false, "nearest_neighbours_Å": {"Pd–Si": 2.48, "Pd–Ge": 2.53, "Sr–Pd": 3.28}, "neighbours": {"Sr": "8 Pd (4 at 3.28 and 4 at 3.34 Å), 2 Ge at 3.29 Å and 6 Si (2 at 3.29 and 4 at 3.34 Å) [1 more Si at 3.75 Å]", "Pd1 and Pd2": "4 Si at 2.48 Å, 4 Pd at 3.06 Å and 4 Sr at 3.34 Å", "Pd3": "3 Si (1 at 2.51 and 2 at 2.53 Å), 2 Ge at 2.53 Å and 4 Sr at 3.28 Å", "Ge": "4 Pd at 2.53 Å, 4 Si at 3.06 Å and 4 Sr at 3.29 Å", "Si1": "4 Pd at 2.53 Å, 4 Ge at 3.06 Å and 4 Sr at 3.29 Å", "Si2": "5 Pd (4 at 2.48 and 1 at 2.51 Å) and 4 Sr at 3.34 Å [1 more Sr at 3.75 Å]"}, "shortest_distances_of_other_pairs_Å": {"Si–Si": 3.89}, "lowest_mixture_of_other_formulas": [{"formula": "Sr2Pd5Si4", "space_group": "Cmce", "share_of_atoms": 0.367, "formation_energy_eV_per_atom": -0.78, "structure_is_by_analogy": true}, {"formula": "SrPd2Si2", "space_group": "I4/mmm", "share_of_atoms": 0.333, "formation_energy_eV_per_atom": -0.763, "structure_is_from": "the Materials Project"}, {"formula": "Sr2PdGe3", "space_group": "Fmmm", "share_of_atoms": 0.2, "formation_energy_eV_per_atom": -0.753, "structure_is_from": "Alexandria"}, {"formula": "Pd2Si", "space_group": "P-62m", "share_of_atoms": 0.1, "formation_energy_eV_per_atom": -0.683, "structure_is_from": "the Materials Project"}], "energy_above_that_mixture_meV_per_atom": 35}, "structure": {"cell": {"a": 4.329, "c": 10.041}, "sites": [["Sr", "2g", 0, 0.5, 0.2532], ["Pd", "1a", 0, 0, 0], ["Pd", "1b", 0.5, 0.5, 0], ["Pd", "2g", 0, 0.5, 0.63], ["Ge", "1c", 0.5, 0.5, 0.5], ["Si", "1d", 0, 0, 0.5], ["Si", "2g", 0, 0.5, 0.8802]], "relaxed_in": "r²SCAN", "before_relaxation": {"source": "a calculated one from the Alexandria database", "space_group": "P-4m2", "cell": {"a": 4.355, "c": 10.128}, "sites": [["Sr", "2g", 0, 0.5, 0.2526], ["Pd", "1a", 0, 0, 0], ["Pd", "1b", 0.5, 0.5, 0], ["Pd", "2g", 0, 0.5, 0.6325], ["Ge", "1c", 0.5, 0.5, 0.5], ["Si", "1d", 0, 0, 0.5], ["Si", "2g", 0, 0.5, 0.8815]]}}, "notes_on_the_results": {"notes": ["The formation energy is relative to fcc Sr (ferromagnetic in r²SCAN, unlike the real metal; the moments lower that metal by about 8 meV per Sr atom), fcc Pd (ferromagnetic in r²SCAN, unlike the real metal; the moments lower that metal by about 10 meV per Pd atom), diamond Ge and diamond Si.", "No lower state came from starting with parallel spins."]}, "run_times": {"relaxation_and_ground_state": ["The learned potential PET-MAD, first guess at the structure, which DFT may not use (10 atoms): 17 s on 4 vCPUs (AMD EPYC).", "r²SCAN single point, 5 runs (10 atoms): from 13 s (192 k-points, light settings) to 28 s (486 k-points) on 4 vCPUs (AMD EPYC), summing to 95 s.", "r²SCAN relaxation (10 atoms, 196 k-points, 5 steps): 30 s on 4 vCPUs (AMD EPYC).", "r²SCAN single point with band energies (10 atoms, 256 k-points, bands at 126 k-points): 15 s on 16 vCPUs (AMD EPYC).", "Together these used 13 vCPU-minutes."]}}